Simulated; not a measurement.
{"formula": "Tl2Nb6VCl18", "space_group": "R-3", "property": "phonon spectrum", "method": {"name": "harmonic phonons by finite displacements in r²SCAN+U", "program": "The DFT code for the forces and phonopy 4.13 for the interpolation, with our own scripts for the force constants and sums", "known_error": "In our tests of r²SCAN on magnetic insulators, mostly with a U, the highest optical frequency at Γ, without any longitudinal shift, was typically 1% from the measured one and at worst 35% (17 crystals), and the entropy, which lacks the spins' part, up to 22% too low (4)."}, "notes": ["The force constants are from frozen waves at 4 distinct wavevectors, on a superlattice that is at least 18 Å across.", "The LO–TO splitting is from Born charges and ε∞ found by perturbation theory with PBEsol+U, on the crystal as relaxed in PBEsol+U, with a U of 2.4 eV on V, so the longitudinal modes and the highest frequency are less sure than the rest.", "The sums over the modes are given whether or not the crystal survives to each temperature, and leave out anharmonicity, thermal expansion and the spins' part.", "An instability between the calculated wavevectors could be missed, as could a weak one to a uniform strain.", "The Debye temperature is that of a Debye spectrum with the same mean frequency, and can lie far from the usual one, which rests on the sound waves.", "The dispersion's lines are in the reciprocal axes of the conventional cell, and run from Γ up to the wave that doubles the primitive cell. A point with * is interpolated, which is least sure for the lowest branches, and can make a real mode imaginary. At ζ = 0 the longitudinal modes have their shift for that direction.", "Wavevectors q are in the reciprocal axes of the conventional cell.", "The vibrations are calculated without spin–orbit coupling, which can shift them with such heavy atoms.", "The remaining notes are on the crystal's structure and ground state.", "In our tests on five chlorides and bromides, the gap in r²SCAN with a U was up to 1.5 eV too narrow.", "r²SCAN+U can choose the wrong magnetic order, or give one to a crystal that really has none."], "caution": "The crystal's structure or ground state is in some doubt; see the notes after the results.", "values": {"has_imaginary_modes": false, "highest_frequency_cm-1": 368, "optical_frequencies_at_gamma_cm-1": [27, 27, 27, 27, 35, 42, 66, 66, 80, 110, 110, 116, 116, 116, 116, 121, 122, 122, 130, 135, 137, 146, 146, 147, 151, 151, 152, 152, 156, 158, 158, 158, 166, 166, 168, 168, 169, 169, 176, 177, 177, 182, 192, 192, 208, 208, 219, 221, 221, 228, 229, 234, 236, 236, 248, 248, 253, 264, 265, 265, 273, 276, 276, 282, 282, 283, 313, 313, 327, 327, 332, 336, 336, 339, 351, 362, 362, 367], "frequencies_at_zone_boundary_cm-1": {"q = (1/2, 0, 1/2)": [19, 26, 26, 27, 32, 37, 50, 53, 54, 61, 62, 69, 107, 110, 112, 113, 114, 116, 119, 121, 128, 128, 137, 137, 143, 143, 146, 149, 151, 151, 152, 154, 156, 158, 161, 162, 164, 165, 169, 170, 172, 172, 177, 181, 189, 201, 207, 208, 210, 216, 219, 224, 228, 228, 230, 237, 245, 249, 251, 252, 253, 264, 264, 274, 277, 282, 282, 282, 284, 310, 313, 328, 330, 335, 336, 340, 348, 353, 360, 360, 366], "q = (0, 0, 3/2)": [22, 22, 26, 26, 36, 41, 41, 42, 57, 57, 64, 75, 108, 108, 113, 113, 114, 118, 118, 126, 126, 130, 130, 139, 146, 146, 149, 149, 150, 153, 153, 153, 155, 155, 157, 162, 162, 166, 172, 172, 172, 173, 176, 176, 181, 207, 207, 209, 209, 219, 219, 227, 227, 229, 229, 237, 243, 249, 249, 251, 256, 264, 264, 277, 277, 282, 282, 282, 283, 308, 308, 332, 332, 338, 338, 339, 348, 348, 359, 359, 368], "q = (0, 1/2, 1)": [22, 22, 25, 28, 34, 40, 46, 51, 60, 63, 66, 68, 102, 107, 109, 116, 116, 119, 121, 122, 124, 129, 130, 135, 144, 146, 148, 148, 152, 152, 154, 155, 156, 158, 160, 163, 168, 168, 168, 169, 169, 177, 180, 180, 182, 194, 197, 208, 215, 218, 219, 221, 227, 234, 235, 237, 237, 250, 251, 251, 254, 264, 270, 275, 277, 279, 281, 282, 283, 308, 312, 328, 332, 336, 340, 341, 346, 352, 355, 359, 367]}, "dispersion_cm-1": {"(ζ, 0, 0)": {"ζ = 0": [0, 0, 0, 27, 27, 27, 35, 37, 42, 66, 66, 80, 110, 111, 116, 116, 116, 116, 121, 122, 123, 130, 135, 137, 146, 146, 147, 151, 152, 152, 152, 155, 158, 158, 158, 166, 166, 168, 168, 169, 170, 176, 177, 177, 183, 192, 193, 208, 208, 219, 221, 228, 229, 233, 234, 236, 237, 248, 248, 253, 264, 265, 265, 273, 276, 280, 282, 282, 283, 313, 313, 327, 327, 332, 336, 339, 346, 351, 362, 362, 367], "ζ = 3/4*": [21, 24, 26, 27, 34, 38, 45, 45, 58, 60, 63, 71, 104, 109, 112, 114, 116, 117, 121, 122, 126, 130, 131, 138, 144, 145, 149, 149, 150, 152, 153, 154, 156, 156, 159, 163, 165, 167, 169, 170, 171, 173, 177, 181, 184, 196, 207, 209, 210, 219, 220, 226, 227, 229, 233, 235, 242, 249, 249, 252, 255, 264, 266, 276, 277, 281, 282, 282, 283, 309, 310, 330, 332, 337, 338, 339, 345, 348, 360, 363, 365], "ζ = 3/2": [22, 22, 25, 28, 34, 40, 46, 51, 60, 63, 66, 68, 102, 107, 109, 116, 116, 119, 121, 122, 124, 129, 130, 135, 144, 146, 148, 148, 152, 152, 154, 155, 156, 158, 160, 163, 168, 168, 168, 169, 169, 177, 180, 180, 182, 194, 197, 208, 215, 218, 219, 221, 227, 234, 235, 237, 237, 250, 251, 251, 254, 264, 270, 275, 277, 279, 281, 282, 283, 308, 312, 328, 332, 336, 340, 341, 346, 352, 355, 359, 367]}, "(ζ, ζ, 0)": {"ζ = 0": [0, 0, 0, 27, 27, 27, 35, 37, 42, 66, 66, 80, 110, 111, 116, 116, 116, 116, 121, 122, 123, 130, 135, 137, 146, 146, 147, 151, 152, 152, 152, 155, 158, 158, 158, 166, 166, 168, 168, 169, 170, 176, 177, 177, 183, 192, 193, 208, 208, 219, 221, 228, 229, 233, 234, 236, 237, 248, 248, 253, 264, 265, 265, 273, 276, 280, 282, 282, 283, 313, 313, 327, 327, 332, 336, 339, 346, 351, 362, 362, 367], "ζ = 1/3*": [21, 23, 27, 29, 33, 38, 52, 55, 58, 60, 65, 66, 103, 106, 111, 115, 116, 118, 119, 122, 125, 130, 134, 140, 142, 143, 147, 149, 150, 151, 152, 154, 155, 158, 160, 163, 164, 168, 169, 169, 171, 174, 179, 180, 187, 199, 201, 209, 210, 216, 220, 227, 227, 229, 233, 234, 243, 250, 251, 252, 253, 264, 267, 275, 278, 281, 282, 282, 282, 309, 312, 328, 332, 336, 337, 345, 346, 347, 358, 364, 365], "ζ = 1/2": [22, 22, 25, 28, 34, 40, 46, 51, 60, 63, 66, 68, 102, 107, 109, 116, 116, 119, 121, 122, 124, 129, 130, 135, 144, 146, 148, 148, 152, 152, 154, 155, 156, 158, 160, 163, 168, 168, 168, 169, 169, 177, 180, 180, 182, 194, 197, 208, 215, 218, 219, 221, 227, 234, 235, 237, 237, 250, 251, 251, 254, 264, 270, 275, 277, 279, 281, 282, 283, 308, 312, 328, 332, 336, 340, 341, 346, 352, 355, 359, 367]}, "(0, 0, ζ)": {"ζ = 0": [0, 0, 0, 27, 27, 27, 27, 35, 48, 66, 66, 80, 110, 110, 116, 116, 116, 116, 121, 122, 122, 130, 135, 137, 146, 146, 148, 151, 151, 152, 152, 155, 158, 158, 160, 166, 168, 168, 168, 169, 169, 176, 177, 177, 183, 192, 192, 208, 208, 221, 221, 228, 229, 233, 234, 236, 236, 248, 248, 253, 264, 265, 265, 276, 276, 276, 282, 282, 283, 313, 313, 327, 327, 336, 336, 339, 341, 351, 362, 362, 367], "ζ = 3/4*": [19, 19, 25, 25, 32, 32, 34, 36, 51, 63, 63, 78, 110, 110, 113, 113, 118, 118, 119, 123, 123, 128, 134, 138, 146, 146, 149, 151, 151, 154, 154, 154, 158, 158, 158, 162, 162, 167, 169, 170, 170, 175, 177, 177, 182, 200, 200, 209, 209, 220, 220, 227, 229, 233, 233, 236, 238, 249, 249, 253, 260, 264, 264, 276, 276, 280, 282, 282, 283, 310, 310, 330, 330, 337, 337, 339, 343, 351, 361, 361, 368], "ζ = 3/2": [22, 22, 26, 26, 36, 41, 41, 42, 57, 57, 64, 75, 108, 108, 113, 113, 114, 118, 118, 126, 126, 130, 130, 139, 146, 146, 149, 149, 150, 153, 153, 153, 155, 155, 157, 162, 162, 166, 172, 172, 172, 173, 176, 176, 181, 207, 207, 209, 209, 219, 219, 227, 227, 229, 229, 237, 243, 249, 249, 251, 256, 264, 264, 277, 277, 282, 282, 282, 283, 308, 308, 332, 332, 338, 338, 339, 348, 348, 359, 359, 368]}}, "density_of_states": {"bin_width_cm-1": 20, "percent_of_modes": [0, 7, 4, 4, 0, 8, 7, 13, 10, 3, 6, 7, 6, 5, 5, 2, 5, 4, 3]}, "mean_frequency_cm-1": 189, "mean_frequency_by_element_cm-1": {"Tl": 30, "Nb": 213, "V": 172, "Cl": 199}, "debye_temperature_of_the_mean_frequency_K": 362, "widest_gap_cm-1": 24, "branch_groups": [{"branches": 12, "range_cm-1": [0, 80], "kinetic_energy_percent": {"Tl": 50, "Cl": 30, "Nb": 19}}, {"branches": 57, "range_cm-1": [99, 284], "kinetic_energy_percent": {"Cl": 74, "Nb": 21}}, {"branches": 2, "range_cm-1": [308, 313], "kinetic_energy_percent": {"Cl": 96}}, {"branches": 10, "range_cm-1": [327, 368], "kinetic_energy_percent": {"Cl": 64, "Nb": 35}}], "zero_point_energy_meV_per_atom": 35.1, "vibrational_free_energy_meV_per_atom": {"50 K": 34, "100 K": 30, "200 K": 11, "298 K": -18, "600 K": -149, "1000 K": -383}, "vibrational_entropy_J_per_K_mol_atoms": {"50 K": 4.5, "100 K": 11.6, "200 K": 24.0, "298 K": 32.8, "600 K": 49.5, "1000 K": 62.1}, "isochoric_heat_capacity_J_per_K_mol_atoms": {"50 K": 6.5, "100 K": 14.3, "200 K": 21.0, "298 K": 23.0, "600 K": 24.4, "1000 K": 24.8}, "isochoric_specific_heat_at_298_K_J_per_g_K": 0.375, "mean_on_site_force_constant_N_per_m": {"Tl": 13, "Nb": 294, "V": 97, "Cl": 97}, "rms_displacement_along_one_axis_at_298_K_Å": {"Tl": 0.219, "Nb": 0.084, "V": 0.095, "Cl": 0.113}, "rms_displacement_along_one_axis_at_0_K_Å": {"Tl": 0.055, "Nb": 0.035, "V": 0.047, "Cl": 0.055}, "rms_displacement_by_axis_at_298_K_Å": {"Tl": {"c": 0.171, "perpendicular to c": 0.239}, "Nb": {"c": 0.083, "perpendicular to c": 0.085}, "V": {"c": 0.094, "perpendicular to c": 0.096}, "Cl": {"c": 0.113, "perpendicular to c": 0.112}}}, "structure": {"cell": {"a": 9.202, "c": 25.345}, "sites": [["Tl", "6c", 0, 0, 0.278], ["Nb", "18f", 0.0439, 0.2016, 0.547], ["V", "3a", 0, 0, 0], ["Cl", "18f", 0.029, 0.2409, 0.9419], ["Cl", "18f", 0.0482, 0.2442, 0.1675], ["Cl", "18f", 0.0508, 0.2364, 0.389]], "relaxed_in": "r²SCAN+U (U = 1 eV on V)", "starting_structure": "a measured one from the Crystallography Open Database"}, "ground_state": {"method": "r²SCAN+U", "program": "dft", "energy_above_hull_meV_per_atom": 2, "magnetic_order": "ferromagnetic", "kind_of_order_is_decided_in_this_method": false}, "notes_on_the_results": {"notes": ["The optical frequencies at Γ are without the shift of the longitudinal modes, which takes none above the highest.", "The zone's boundary is listed only where a wave doubles the cell. The softest mode there has 91% of its kinetic energy on Tl, and moves the atoms mostly perpendicular to c. Tl moves furthest.", "The forces are those of its calculated ferromagnetic order at 0 K.", "The remaining notes are on the crystal's structure and ground state.", "The magnetic order is undecided, since the lowest states are too close to rank with confidence. The spins lie 9.2 Å or more apart and hardly couple, so they would be paramagnetic at all but the lowest temperatures."]}, "run_times": {"this_property": ["r²SCAN+U single point, 127 runs (spin-polarised): from 53 s (27 atoms, 128 k-points) to 16 min (54 atoms, 64 k-points) on 16 vCPUs (Intel Xeon), summing to 15 h.", "PBEsol+U single point (27 atoms, 16 k-points, spin-polarised): 26 s on 4 vCPUs (Intel Xeon).", "PBEsol+U single point (27 atoms, 4×4×4 k-mesh, spin-polarised): 19 s on 16 vCPUs (Intel Xeon).", "PBEsol+U relaxation, 2 runs (27 atoms, spin-polarised): 18 s (4×4×4 k-mesh, 2 steps) and 33 s (50 k-points, 7 steps) on 16 vCPUs (Intel Xeon).", "PBEsol+U single point with band energies, 2 runs (27 atoms, 4×4×4 k-mesh, spin-polarised): 26 s (bands at 18 k-points) and 44 s (bands at 41 k-points) on 16 vCPUs (Intel Xeon).", "PBEsol+U DFPT permittivity and Born charges with their ground state (27 atoms, 50 k-points, further k-points of its own for the field's response, spin-polarised): 3.1 min on 16 vCPUs (Intel Xeon).", "phonopy, phonon spectrum and thermal properties from given force constants (27 atoms): 30 s on 4 vCPUs (Intel Xeon).", "phonopy, phonon density of states from given force constants (27 atoms): 10 s on 4 vCPUs (Intel Xeon).", "phonopy, phonon dispersion from given force constants (27 atoms): 2 s on 4 vCPUs (Intel Xeon).", "Together these used 248 vCPU-hours."]}}